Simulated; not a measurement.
{"formula": "Ti4V3Co5", "space_group": "Amm2", "property": "relaxed structure and formation energy", "method": {"name": "r²SCAN", "program": "dft", "known_error": "On magnetic metals in our tests, it missed measured formation enthalpies by 0.08 eV per atom and volumes by 2% on average. Its competing phases and elements may have used any of our builds. Put on one zero, their energies agreed within 0.13 meV per atom in nine of ten, but about one magnetic run in fifty ended in another state."}, "notes": ["A learned potential took the relaxation's first steps, and DFT finished it. No distortion of lower symmetry was looked for, except any that an order of spins or orbitals brings, so the crystal may be unstable against one.", "The hull is built from a list of measured and predicted phases of these elements, in the same method. Most of those were relaxed by a learned potential and then loosely by DFT, which in a few left the potential's cell as it was.", "In our tests the cohesive energies of 22 transition metals missed by 0.4 eV per atom on average, and a compound carries its elements' errors in proportion.", "The states at the Fermi level are averaged over about 0.1 eV.", "A label such as Ti1 counts that element's sites, in the structure's order.", "The formation energy is relative to ω-Ti (lower in r²SCAN than its usual form), bcc V and ferromagnetic fcc Co (lower in r²SCAN than its usual form).", "Our list of phases has no other structure of this formula, so none was compared.", "r²SCAN puts the magnetic metals Cr, Fe and Co too low in energy beside many of their compounds, so one that has been made can seem unstable, most of all where that element is among its competing phases. In our tests, the formation energies of CoSb, Co₂P, Zr₂Co, HfCo₂, FeGe, FeSi and Cr₃Si lay about 0.1 to 0.2 eV per atom above measured ones, but those of Pt's alloys with Cr or Fe (CrPt₃, FePt, FePt₃ and Fe₃Pt) lay about as far below."], "caution": "Some of these results are doubtful; see the notes after them.", "values": {"formation_energy_eV_per_atom": -0.223, "energy_above_hull_meV_per_atom": 103, "cohesive_energy_eV_per_atom": 4.92, "band_gap_eV": 0.0, "states_at_fermi_level_per_eV_per_atom": 0.94, "unenhanced_sommerfeld_coefficient_mJ_per_K2_per_mol_of_atoms": 2.22, "density_g_per_cm3": 6.86, "volume_Å3_per_atom": 12.89, "magnetic_order": "antiferromagnetic", "kind_of_order_is_decided_in_this_method": false, "net_moment_μB_per_formula_unit": 0.0, "dimensions_of_bonding": 3, "is_polar": true, "nearest_neighbours_Å": {"V–Co": 2.28, "Ti–Ti": 2.67, "Ti–Co": 2.68}, "neighbours": {"Ti1": "7 Co at 2.68 to 2.93 Å, 5 V (1 at 2.82, 2 at 2.85 and 2 at 2.87 Å) and 4 Ti (1 at 2.95, 1 at 2.96 and 2 at 2.97 Å)", "Ti2": "4 Ti (1 at 2.67, 1 at 2.96 and 2 at 2.97 Å), 4 V (1 at 2.69, 1 at 2.82 and 2 at 2.86 Å) and 8 Co at 2.75 to 2.86 Å", "V1": "4 Co (2 at 2.28 and 2 at 2.56 Å, the nearest two 64° apart), 2 V at 2.57 Å and 6 Ti (2 at 2.69 and 4 at 2.87 Å) [icosahedron]", "V2": "5 Co (1 at 2.33, 2 at 2.36 and 2 at 2.37 Å), 1 V at 2.57 Å and 6 Ti (2 at 2.82, 2 at 2.85 and 2 at 2.86 Å) [icosahedron]", "Co1 and Co3": "2 V at 2.33 to 2.36 Å, 4 Co at 2.34 to 2.54 Å and 6 Ti at 2.68 to 2.79 Å [icosahedron]", "Co2": "4 V (1 at 2.28, 2 at 2.37 and 1 at 2.56 Å), 2 Co at 2.42 and 2.47 Å and 6 Ti (2 at 2.73, 2 at 2.86 and 2 at 2.93 Å) [icosahedron]"}, "lowest_mixture_of_other_formulas": [{"formula": "TiCo", "space_group": "Pm-3m", "share_of_atoms": 0.667, "formation_energy_eV_per_atom": -0.408, "structure_is_from": "the Materials Project"}, {"formula": "V3Co", "space_group": "Pm-3n", "share_of_atoms": 0.333, "formation_energy_eV_per_atom": -0.16, "structure_is_from": "the Materials Project"}], "energy_above_that_mixture_meV_per_atom": 103}, "structure": {"cell": {"a": 7.585, "b": 4.892, "c": 8.339}, "sites": [["Ti", "4c", 0.1942, 0, 0], ["Ti", "4c", 0.3238, 0, 0.3347], ["V", "2a", 0, 0, 0.4657], ["V", "4c", 0.2567, 0, 0.6671], ["Co", "2b", 0.5, 0, 0.8375], ["Co", "4d", 0, 0.2473, 0.2346], ["Co", "4e", 0.5, 0.2404, 0.0796]], "relaxed_in": "r²SCAN", "before_relaxation": {"source": "a guess, made by putting other elements into another crystal's structure, and relaxing or resizing it with learned potentials", "space_group": "Amm2", "cell": {"a": 7.608, "b": 4.87, "c": 8.311}, "sites": [["Ti", "4c", 0.1904, 0, 0], ["Ti", "4c", 0.3216, 0, 0.3346], ["V", "2a", 0, 0, 0.4747], ["V", "4c", 0.2582, 0, 0.6674], ["Co", "2b", 0.5, 0, 0.8396], ["Co", "4d", 0, 0.2463, 0.2401], ["Co", "4e", 0.5, 0.2386, 0.0797]]}}, "notes_on_the_results": {"notes": ["The relaxed crystal is itself among the listed phases, one built by analogy with a form of Ti₄V₃Mn₅.", "The magnetic order is undecided, since the lowest states are too close to rank with confidence. DFT often gives a metal weak moments that the real one lacks, so this one's may not be real."]}, "run_times": {"relaxation_and_ground_state": ["The learned potential PET-OMat, first guess at the structure, which DFT may not use (12 atoms): 12 s on 4 vCPUs (Intel Xeon).", "r²SCAN single point, 4 runs (12 atoms): from 23 s (240 k-points, light settings) to 82 s (256 k-points, spin-polarised, light settings) on 4 vCPUs, summing to 3.7 min.", "r²SCAN single point, 8 runs: from 31 s (12 atoms, 600 k-points) to 1.7 min (24 atoms, 128 k-points, spin-polarised, light settings) on 16 vCPUs (AMD EPYC), summing to 7.4 min.", "r²SCAN relaxation, 2 runs (12 atoms, 256 k-points, 6 steps): 18 s and 47 s (spin-polarised) on 16 vCPUs (AMD EPYC).", "r²SCAN single point, 6 runs (spin-polarised, light settings): from 98 s (12 atoms, 240 k-points) to 3.0 min (24 atoms, 128 k-points) on 16 vCPUs (AMD EPYC), summing to 13 min.", "r²SCAN single point with band energies (24 atoms, 300 k-points, bands at 162 k-points, spin-polarised): 2.3 min on 16 vCPUs (AMD EPYC).", "Together these used 6.7 vCPU-hours."]}}